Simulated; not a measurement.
{"formula": "Ba2Zr7O16", "space_group": "R-3", "property": "point defect", "of": {"defect": "Zr vacancy", "site": ["Zr", "18f", 0.0021, 0.3689, 0.8837]}, "method": {"name": "r²SCAN supercell at one k-point, searched from several starting structures in PBEsol, corrected for its size, and set against HSE06's band edges", "program": "VASP 6.6.1, with our DFT code for the band edges and the permittivity, and pydefect 0.10.1 for the correction"}, "notes": ["The remaining notes are on the crystal's structure and ground state.", "The gap in r²SCAN is typically 20 to 30% too narrow, by our tests."], "caution": "Some of these results are doubtful; see the notes after them.", "structure": {"cell": {"a": 6.479, "c": 27.197}, "sites": [["Ba", "6c", 0, 0, 0.3337], ["Zr", "3a", 0, 0, 0], ["Zr", "18f", 0.0021, 0.3689, 0.8837], ["O", "6c", 0, 0, 0.2342], ["O", "6c", 0, 0, 0.4315], ["O", "18f", 0.0054, 0.2693, 0.9551], ["O", "18f", 0.0132, 0.2889, 0.1374]], "relaxed_in": "r²SCAN", "starting_structure": "a calculated one from the Materials Project"}, "values": {"host_band_gap_eV": 5.42, "stable_charges": null, "transition_levels": [{"charges": "+4/+3", "above_valence_band_eV": 0.01, "below_conduction_band_eV": 5.42}, {"charges": "+3/+2", "above_valence_band_eV": 1.12, "below_conduction_band_eV": 4.31}, {"charges": "+2/0", "above_valence_band_eV": 1.23, "below_conduction_band_eV": 4.2}, {"charges": "0/-1", "above_valence_band_eV": 1.89, "below_conduction_band_eV": 3.53}, {"charges": "-1/-2", "above_valence_band_eV": null, "below_conduction_band_eV": null}, {"charges": "-2/-4", "above_valence_band_eV": null, "below_conduction_band_eV": null}], "formation_energy_with_fermi_level_at_valence_band_top_eV": {"+4": 2.27, "+3": 2.27, "+2": 3.39, "+1": 4.62, "0": 5.85, "-1": 7.74, "-2": null, "-4": 13.68}, "formation_energy_with_fermi_level_in_mid_gap_eV": 2.83, "growth_for_these_energies": {"favours_the_defect": "most", "chemical_potentials_from_elements_at_0_K_eV": {"Zr": -9.03}, "in_equilibrium_with": ["the phases into which the crystal would decompose, in its place", "O₂ gas at 1000 K and 1 bar", "solid ZrO₂ from the Materials Project"]}, "opposite_growth": {"chemical_potentials_from_elements_at_0_K_eV": {"Zr": -0.4}, "in_equilibrium_with": ["the phases into which the crystal would decompose, in its place", "solid ZrO₂ from the Materials Project", "solid ZrO (structure by analogy)"], "adds_to_formation_energy_eV": 8.63}, "unpaired_electrons": {"+4": 0, "+3": 1, "+2": 0, "0": 2, "-1": 1, "-2": 0, "-4": 0}}, "ground_state": {"method": "r²SCAN", "program": "our DFT code", "energy_above_hull_meV_per_atom": 34, "magnetic_order": "none"}, "notes_on_the_results": {"notes": ["Charges from +4 to −4 were calculated, in a supercell of 75 atoms whose images lie 9.8 Å apart. There, at one mean-value k-point, away from Γ, VASP relaxed 92 defect structures with PBEsol, and then, with r²SCAN, the best at each charge that the defect held. A relaxation stops, often at its first step in the second functional, once it is predicted to gain under 4 meV more in the first or 8 meV in the second, and that gain is counted. One that runs out of steps may have up to 50 meV left. The size correction (after Kumagai and Oba) uses a static permittivity of 21 to 24 by axis. Of two sites it is on the one that is lowest at a charge of −4, by 1.82 eV in PBEsol. Its other charges were started only there, and on another site its levels may differ.", "Aligned by the mean electrostatic potential, HSE06's valence-band top lies 0.71 eV below r²SCAN's, and its conduction-band bottom 0.41 eV above r²SCAN's, whose gap is 4.30 eV with the supercell's settings. Unless it is said below, a deep level stays put while those edges move, so its depth changes by that edge's shift.", "The level (+2/0) takes more than one electron at once, but there the charge +1 lies 0.00 eV higher, so near that a negative U isn't shown.", "At a charge of −4, its 7 nearest O (at first 2.05 to 2.34 Å away) move by 0.1 to 0.4 Å outwards. At a charge of −1, with one unpaired electron and 64% of the atoms' spin on one O, one O atom nearby moves 1.7 Å towards the site, and then has 1 O at 1.36 Å. At a charge of 0, with two unpaired electrons and 84% of the atoms' spin on two O, one O atom nearby moves 2.3 Å, into the empty site, and then has 1 O at 1.26 Å. At a charge of +2, one O atom nearby moves 2.3 Å, into the empty site, and then has 2 O at 1.44 to 1.48 Å, while 2 other O atoms move 1.4 to 1.8 Å, and 5 atoms have between them formed 3 O–O bonds of 1.44 to 1.48 Å. At a charge of +3, with one unpaired electron and 83% of the atoms' spin on two O, one O atom nearby moves 2.1 Å, into the empty site, and then has 2 O at 1.31 to 1.42 Å, while 2 other O atoms move 1.4 to 1.8 Å, and 5 atoms have between them formed 3 O–O bonds of 1.31 to 1.48 Å.", "At a charge of −2 it or the atoms near it can rearrange, but the best such structure that was found misses being stable by 0.11 eV where it comes nearest: one O atom nearby moves 1.3 Å away from the site, and then has 1 O at 1.50 Å.", "These energies put the crystal 34 meV per atom above its competing phases of other formulas, so it is taken as level with them, which narrows the chemical potentials' range or fixes them.", "The following capture's numbers are only for information, and aren't settled, since the energy of one of its two charges isn't. At a charge of −1 the defect can capture an electron from the conduction-band bottom, which frees 3.33 eV. The atoms then rearrange, by 13.2 amu^½ Å in mass-weighted distance, and give 2.18 eV to phonons, so the emission peaks at 1.15 eV. Of that relaxation, 0.40 eV is the correction for the cell's size, mostly for the ions' polarisation beyond it. The motion and its forces are only those within the cell. An atom moves by 1.5 Å or more, so that distance is too long if a like site lies nearer. By the forces that set off that motion, the phonons' mean energy is 50 meV, and so the Huang–Rhys factor is 44. That makes the band 0.77 eV wide at half its height in the cold, and 0.90 eV at 300 K. The two states' parabolas cross 0.15 eV up, which is the classical barrier to capture without light. Any error in HSE06's gap passes into these energies. This capture is at the level (−1/−2), 2.09 eV above the valence-band top and 3.33 eV below the conduction-band bottom. That isn't among the levels above, since the state at a charge of −2 misses being stable by 0.11 eV where it comes nearest. In that state, one O atom nearby moves 1.3 Å away from the site, and then has 1 O at 1.50 Å.", "At a charge of −2 or above, the vacancy's holes can bond the anions around it in many ways. So further starting structures brought those anions together, or moved one towards the empty site. The most promising new structures, if any, were also relaxed in r²SCAN, and count where it finds them clearly lower. A still lower one isn't ruled out. That near the valence-band top, and at so high a charge, (+4/+3) may not lie in the gap at all, given the error of the correction for the cell's size.", "The closed shell at a charge of −2 came out unstable beside a stable open one, from whose structure it wasn't started. So a lower form or spin of it may have been missed, and its energy and levels aren't settled.", "These numbers aren't settled, and are only for information. The charges that came out stable are +4, +3, +2, 0, −1 and −4. With the Fermi level at the valence-band top, the formation energy came out at 9.83 eV at a charge of −2. Counted from the valence-band top, the runs put the level (−1/−4) at 1.98 eV.", "With the Fermi level at the valence-band top, the formation energy is 11.79 eV at a charge of −3. By these runs that charge is never stable.", "O₂ is taken as no richer than at 1000 K and 1 bar, and all else is at 0 K. With the Fermi level less than 2.01 eV below the conduction-band bottom its energy is below zero, so it would form until it had pushed the Fermi level back.", "The size correction reaches 2.5 eV, so the energy at a charge of −4 is less sure. The level (+4/+3) lies inside r²SCAN's own valence band, and would leave the gap if it moved with that edge to HSE06's. By this method, the last hole at a charge of +4 is bound hardly more deeply, if at all, than one that traps itself in the perfect crystal, which gains 0.58 eV with its self-interaction avoided. So it may belong or pass to the host, and that charge may not be stable. Its structure at a charge of +4 isn't described here, and may differ by bonds that are broken or made. Each charge's spin was chosen at a k-point that splits degenerate levels, and in PBEsol unless another came close there, so a higher one may be the true one. Only the nearest neighbours are listed, so longer bonds may be left out. HSE06 often makes so wide a gap too narrow, by a few tenths of an eV or, in the widest, by over 2 eV, so levels may lie further from one edge or both than is given, and one just inside the true gap may be missed. The edges' error also passes into the formation energies of charged states, and of those with a shallow or localised carrier."], "on_the_method": {"known_error": "This sort of defect wasn't checked systematically, but donors' levels deeper than 0.1 eV were 0.4 eV from measured ones on average, and anion vacancies' 0.6 eV; formation energies were 0.5 eV off for Schottky and Frenkel pairs, nearly all in halides, and a like calculation of neutral oxygen vacancies was 0.8 eV off."}}, "run_times": {"this_property": ["Our DFT code, r²SCAN single point (25 atoms, 32 k-points): 13 s on 4 vCPUs (Intel Xeon Platinum 8259CL).", "Our DFT code, HSE06 single point with band energies (25 atoms, 25 k-points, bands at 4 k-points): 82 s on 16 vCPUs (AMD EPYC).", "Our DFT code, r²SCAN single point with band energies (25 atoms, 81 k-points, bands at 4 k-points): 16 s on 4 vCPUs (AMD EPYC).", "Our DFT code, r²SCAN DFPT Γ-point phonons, permittivity and Born charges with their ground state (25 atoms, 32 k-points, further k-points of its own for the field's response): 55 s on 16 vCPUs (Intel Xeon).", "pydefect, finite-size charge corrections, 94 runs: 2 to 5 s each on 4 vCPUs, summing to 3.7 min.", "Its runs, timed or not, include those on the perfect crystal, and any on an element, but not those behind its hull of competing phases."]}}